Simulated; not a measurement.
{"material": "amorphous Hf₅₀La₃₉Si₁₁ oxynitride with 26% N", "nominal_atomic_percent": {"Hf": 19.25, "La": 15.02, "N": 15.99, "O": 45.51, "Si": 4.24}, "how_its_cells_were_made": "The learned potential PET-MAD-S 1.6 cooled 6 melts of about 100 atoms (starting temperature 4200 to 4500 K) at 97 to 280 K/ps, with its pressure corrected to DFT's, to 45% of their starting temperature, and then to 300 K in a few ps. VASP, in r²SCAN+rVV10 without spin, then relaxed each glass's atoms and volume at 0 K. Springs kept the hot anions from pairing. So fast a quench leaves more disorder than a real glass has, and the composition may really crystallise or unmix.", "cell": "Number 2 of 6. One cell's values scatter about the glass's.", "atoms_in_the_cell": {"Hf": 19, "La": 14, "N": 16, "O": 45, "Si": 5}, "structure": {"method": "A learned potential's quench, last relaxed in r²SCAN+rVV10 by our DFT code.", "cubic_cell_side_angstrom": 11.118, "positions_angstrom": {"Hf": [[0.42, 4.09, 9.2], [7.83, 0.15, 5.71], [6.41, 0.32, 0.1], [8.75, 6.22, 0.01], [0.38, 0.84, 7.23], [8.56, 1.72, 8.56], [0.57, 6.63, 6.81], [1.48, 0.89, 2.99], [0.69, 7.41, 2.74], [8.24, 8.23, 8.27], [4.01, 3.34, 2.28], [5.7, 6.22, 2.34], [0.9, 4.13, 1.81], [3.27, 5.56, 11.0], [9.83, 8.77, 5.16], [9.8, 2.32, 4.54], [3.37, 6.95, 8.0], [3.77, 6.62, 4.63], [3.55, 8.93, 2.19]], "La": [[0.62, 7.39, 10.35], [8.66, 9.29, 1.86], [4.89, 10.69, 7.73], [2.93, 1.56, 10.25], [2.51, 3.53, 5.41], [5.68, 0.38, 3.23], [9.57, 1.79, 0.96], [8.93, 5.38, 3.12], [5.65, 8.33, 10.54], [6.32, 3.72, 4.85], [6.49, 3.68, 10.92], [6.53, 8.19, 5.33], [2.08, 9.42, 5.43], [8.91, 4.97, 7.15]], "N": [[4.83, 6.16, 9.22], [7.68, 1.68, 10.36], [1.77, 0.54, 1.05], [3.72, 4.91, 3.61], [1.47, 8.12, 7.82], [2.5, 7.81, 3.59], [2.04, 5.66, 9.28], [8.82, 4.04, 5.05], [10.06, 0.35, 8.78], [6.7, 4.22, 8.21], [2.04, 2.81, 2.96], [2.31, 10.88, 7.57], [7.53, 6.65, 9.55], [10.35, 10.49, 0.44], [7.28, 7.0, 1.39], [1.07, 9.96, 9.92]], "O": [[5.87, 6.11, 4.56], [1.28, 2.33, 8.51], [8.46, 9.5, 6.65], [0.18, 3.39, 0.04], [5.92, 10.69, 5.55], [0.26, 5.53, 3.19], [0.4, 7.52, 5.08], [4.61, 3.17, 6.62], [7.58, 0.4, 1.79], [10.3, 5.76, 9.71], [4.82, 11.08, 9.96], [0.63, 2.01, 5.52], [8.27, 10.0, 4.22], [10.17, 7.21, 1.14], [8.57, 4.4, 0.59], [6.65, 1.62, 7.46], [1.63, 6.03, 1.04], [9.77, 7.27, 7.08], [2.76, 3.67, 0.51], [4.78, 2.63, 9.23], [10.22, 3.33, 2.66], [4.05, 7.31, 0.94], [0.21, 4.7, 7.16], [2.61, 5.9, 6.25], [8.61, 7.33, 4.48], [4.65, 2.26, 3.89], [6.93, 6.66, 7.15], [4.88, 4.87, 0.98], [3.5, 8.8, 9.1], [6.43, 9.11, 8.27], [5.05, 10.06, 1.41], [2.96, 10.63, 3.53], [9.74, 8.79, 9.5], [7.41, 9.74, 10.87], [1.56, 8.9, 1.23], [10.62, 0.88, 3.16], [0.01, 10.3, 5.97], [5.03, 8.08, 3.37], [9.66, 3.29, 8.71], [10.66, 8.99, 3.27], [5.17, 1.94, 1.07], [9.37, 1.36, 6.46], [6.63, 4.39, 2.7], [7.79, 1.6, 4.34], [4.14, 8.03, 6.31]], "Si": [[5.61, 2.95, 7.89], [6.36, 5.89, 8.53], [2.07, 9.54, 8.59], [0.95, 10.3, 0.53], [10.4, 10.26, 9.86]]}}, "density": {"method": "The volume that VASP's r²SCAN+rVV10 gave after the learned potential's quench.", "known_error": "It was 4% from the measured density (root mean square) in 45 oxide glasses and dense films.", "g_per_cm3": 7.76}, "thermal_conductivity": {"method": "Calculated by the harmonic theory of Allen and Feldman, in r²SCAN+rVV10 without spin, by our plane-wave PAW DFT code. That relaxed the cell's atoms again at its volume, to 0.003 eV/Å, and found its force constants by perturbation theory, at 500 eV and Γ. They were interpolated to 4×4×4 wavevectors, with the long-ranged forces of the Born charges. A mode's diffusivity sums its couplings to the others by the heat flux, and we gave that sum's delta function a Gaussian's standard deviation of 1.1 meV, which is four spacings of the lower half of the modes. The modes have Bose–Einstein statistics, and the structure is frozen at every temperature. Anharmonicity, the long free paths of sound waves, any electrons' heat and a film's interfaces are left out.", "known_error": "It usually reads low, and it failed its check on films. For about 55 bulk oxide glasses at room temperature, it gave a median 0.8 of the measured value, and 0.65 to 1.1 for eight in ten. About a quarter of those were measured as diffusivities, which we multiplied by our own heat capacities. For 19 oxide and nitride films the median was 0.8 too, but that range was 0.5 to 1.6, and it predicted the changes between one laboratory's films no better than assuming none. In–Zn and In–Ga–Zn oxides read 0.45 to 0.75, and no oxide of Hf or Zr could be checked. Other temperatures are nearly unchecked, and the cold values can be much lower still, as Si₃N₄'s was at 100 K.", "at_300_k_w_per_m_k": 0.746, "along_x_y_and_z_at_300_k_w_per_m_k": [0.743, 0.754, 0.74], "by_temperature_w_per_m_k": {"100 K": 0.389, "150 K": 0.528, "200 K": 0.628, "250 K": 0.697, "300 K": 0.746, "400 K": 0.805, "500 K": 0.837, "600 K": 0.856}}, "dielectric_response": {"method": "Perturbation theory in r²SCAN+rVV10 by our DFT code, on a shifted 2×2×2 mesh, with the ions' part from the harmonic modes at Γ. One soft mode can dominate that part in a cell.", "known_error": "These weren't themselves checked against measurements. In 356 oxide cells both constants were a median 2% above those of a method in VASP, whose static constant erred by about 25% against measured oxides. That one was 1.6 to 1.8 times too high for five of nine films with much La or Zr, and only 0.4 to 0.6 of the four highest measured constants, those of Nb₂O₅, SrTa₂O₆, LaLuO₃ and a bismuth borate.", "electronic_dielectric_constant": 4.82, "static_dielectric_constant": 22.8, "mean_born_charges_e": {"Hf": 4.77, "La": 4.16, "N": -3.05, "O": -2.59, "Si": 3.25}}, "notes_on_the_results": {"remarks": ["1 of the 6 melts showed Bragg peaks at first, and ended amorphous only when cooled again, faster."]}, "run_times": ["r²SCAN+rVV10 relaxation, perturbation theory with a field and Allen–Feldman sums in our DFT code (99 atoms): 799 s on 16 vCPUs (AMD EPYC)."]}